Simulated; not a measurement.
{"formula": "Sr2GaPaO6", "space_group": "P2_1/c", "property": "Bader charges", "method": {"name": "r²SCAN, with Bader's analysis of the density", "program": "our DFT code", "known_error": "In our tests on over 100 crystals, our DFT code's and VASP's mean charges of an element differed by 0.01 e in the median, and by about 0.3 e at most, in perchlorates, where our DFT code's match a calculation with all the electrons."}, "notes": ["A Bader charge is not an oxidation state: in a salt it's usually smaller, and in an alloy it also counts how the atoms share the space.", "Our own script averages the atoms' charges, and gives any maximum of the density on a bond between two like atoms of a non-metal or metalloid to those atoms.", "The values leave out spin–orbit coupling.", "The remaining notes are on the crystal's structure and ground state.", "Few compounds of Pa have been made, so a missing competing phase is likelier than usual.", "Where empty 5f levels set the gap, that in r²SCAN can be far narrower than a hybrid functional's, and we haven't tested it against measurement.", "With spin–orbit coupling a gap in r²SCAN is usually too narrow, so it needn't be nearer the real one than the gap without."], "structure": {"cell": {"a": 5.791, "b": 5.804, "c": 9.999, "beta": 125.03}, "sites": [["Sr", "4e", 0.2414, 0.0278, 0.7484], ["Ga", "2a", 0, 0, 0], ["Pa", "2d", 0.5, 0, 0.5], ["O", "4e", 0.1713, 0.227, 0.4639], ["O", "4e", 0.2346, 0.7094, 0.4634], ["O", "4e", 0.3091, 0.0141, 0.2401]], "relaxed_in": "r²SCAN", "starting_structure": "a calculated one from the Alexandria database"}, "values": {"mean_charges_e": {"Sr": 1.62, "Ga": 2.0, "Pa": 2.85, "O": -1.35}, "mean_basin_volumes_Å3": {"Sr": 16.4, "Ga": 7.1, "Pa": 15.1, "O": 13.8}}, "ground_state": {"method": "r²SCAN", "program": "our DFT code", "energy_above_hull_meV_per_atom": 35, "magnetic_order": "none"}, "run_times": {"this_property": ["Our DFT code, r²SCAN single point with Bader charges (20 atoms, 150 k-points): 15 s on 16 vCPUs (Intel Xeon)."]}}